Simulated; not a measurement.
{"title": "Next cycle's ligand exchange, on β-Si₃N₄(0001) with 6.0 NH₂ and 6.0 NH per nm²: first GaMe₃ binds at N–H and loses Me as CH₄; then NH₃ replaces the grafted group's Me with NH₂, releasing CH₄ (twice); and in this step AlMe₃ monomer binds at the grafted group's N–H and loses Me as CH₄", "sort": "next cycle's ligand exchange", "process": "Steps of this sort occur in a precursor's half-cycle of atomic layer deposition. These molecules and this surface are one of many combinations that were calculated for comparison, and need not be a working process.", "equation": "Ga–N–H* + AlMe₃ → Ga–N–AlMe₂* + CH₄", "notation": "A star marks what is bound to the surface. The atoms before a grafted atom count the surface's hydrogens that its ligands have taken, and it may be bonded to more. Me is methyl. AlMe₃ arrives as a monomer. Such compounds can form dimers or chains, and the energies leave out what it takes to part those.", "surface": "β-Si₃N₄(0001) with 6.0 NH₂ and 6.0 NH per nm², carrying the product of N–H* + GaMe₃ → N–GaMe₂* + CH₄, and then of N–GaMe₂* + NH₃ → N–GaMe(NH₂)* + CH₄, and then of N–GaMe(NH₂)* + NH₃ → N–Ga(NH₂)₂* + CH₄. Its Ga atom is bonded to one N and one NH₂ of the face's own", "molecules": ["GaMe₃, trimethylgallium (TMGa)", "NH₃, ammonia", "AlMe₃, trimethylaluminium (TMA)", "CH₄, methane"], "series": [{"series": "on β-Si₃N₄(0001) with 6.0 NH₂ and 6.0 NH per nm²: first GaMe₃ binds at N–H and loses Me as CH₄; then NH₃ replaces the grafted group's Me with NH₂, releasing CH₄ (twice); and in this step AlL₃ binds at the grafted group's N–H and loses L as HL", "what_changes": "the ligand L", "here": "Me (monomer)"}, {"series": "on β-Si₃N₄(0001) with 6.0 NH₂ and 6.0 NH per nm², at a grafted M–NH₂: AlMe₃ monomer binds at N–H and loses Me as CH₄", "what_changes": "the hydroxide or amide that is grafted beneath", "here": "Ga(NH₂)₂"}], "method": {"slab": "The slab was cut from the bulk crystal, with five atomic planes. Its lowest layers are held at the bulk's places, and their cut bonds are capped with H. Its top was annealed with the learned potential PET-MAD-S 1.6, and r²SCAN+rVV10 then chose among several forms. The cell has r²SCAN+rVV10's own lattice constants. The crystal's own narrow channels run straight through the slab, to its held back. For this record DFT relaxed all but the 60 held atoms of the slab's 165 (GaSi₄₅N₇₁H₄₈), in a periodic cell of 13.16 by 13.16 Å at 120° (1.50 nm²) that is 27.5 Å high. Any DFT that went into making the slab beforehand, as for its lattice constants, was done in our DFT code, another plane-wave PAW code.", "dft": "Plane-wave PAW DFT in VASP 6.6.1, with a cutoff of 500 eV, the Γ point alone, Gaussian smearing of 0.01 eV and a dipole correction. Each gas is one molecule in a box, at the same cutoff. The PAW datasets are VASP's Al, C_GW_new, Ga_d, H_GW, N_GW_new and Si, whose projectors are applied in real space on slabs. Structures were converged on r²SCAN+rVV10's own forces, to 0.03 eV/Å unless a doubt says otherwise, by our optimiser, in which a learned potential only chooses the next point. Each energy is then a single point from a fresh start, with its total moment held at a whole number. Where a closed shell on a slab had orbitals that polarise easily, or a narrow gap, a start with opposed moments was tried too, and a triplet if that won, if the gap was narrow or, in r²SCAN+rVV10, if one atom had filled and empty levels close together. A molecule with a small gap was tried at other total moments. Other methods began from r²SCAN+rVV10's moments, and on a slab kept an open shell's total. The lowest state is given, and that search can miss a lower one. The values in HSE06-D3(BJ), rev-vdW-DF2 and RPBE are such single points on r²SCAN+rVV10's structures, and not those methods' own minima or saddles. RPBE has no dispersion term, so can put a state that dispersion binds, as it does a large adsorbed molecule, far too high. Short launches in RPBE start each run, seed its spins, and print the charges of r²SCAN+rVV10's orbitals, which they then hold still. Their energies and forces, of which VASP can warn, aren't used.", "search": "Paths were searched with the potential PET-MAD (PET-MAD-S 1.6, learned from r²SCAN without spin), with D3(BJ) added. From 6 choices of reacting atoms it relaxed 224 poses with the bonds half made, tried to climb from 32 of them to saddles, and drove the bonds from 20 other starts, and found 48 paths, repeats included. The choices were of these sorts: at an NH₂ bonded to one Ga, with that group's own hydrogen; at an NH₂ bonded to one Ga, with the proton of a neighbour, an NH₂ bonded to one Ga. A second learned potential made 162 further searches for saddles and relaxed 200 poses of the adsorbed gas. 7 of the lowest paths were then tried in DFT. The record gives one that runs downhill from the gas if there is one, and otherwise the lowest, preferring those without side reactions. Each saddle has a negative curvature in DFT, and was followed down on both sides. A lower path, or another reaction altogether, may exist. Any barrier between the gas and the path's start wasn't searched for in DFT.", "zero_point_terms": "They are harmonic, from the vibrations of 17 atoms at and around the reacting bonds, with all the others held. Each is for r²SCAN+rVV10's own states, and needn't suit a method whose value is between others. DFT's are from central differences of 0.03 Å, which soften the turning of an X–H, so that a free H₂'s or HF's reads up to about 200i cm⁻¹. "}, "known_errors": ["This sort of step missed our check against measurements. Against 4 measured apparent activation energies, of silanes with silica's OH and of water with Al–CH₃, with zero-point terms added, r²SCAN+rVV10 was off by 0.27 eV on average (31% of their mean size), and too low in 2. On the same structures the error was 0.26 eV (30%) in HSE06-D3(BJ), 0.28 eV (33%) in rev-vdW-DF2, 0.48 eV (56%) in RPBE. Of 5 differences over 0.3 eV between those cases, r²SCAN+rVV10 had the right sign in 3, and was off by 0.45 eV (55%) on average. One reference was measured in supercritical CO₂, and one is our slope through two measured rates. No barrier of a metal precursor, or on a nitride, was checked. As a rough test of energies, one molecule's ligand exchanges in r²SCAN+rVV10 released this share of a whole cycle's measured heat, which includes the film's condensation: 72% for Al₂O₃. These checks, and any counts of repeated searches, are from calculations in our DFT code, another code. On our DFT code's structures for 81 cases, VASP's barriers and energies differed from that code's by a mean 0.016 eV in r²SCAN+rVV10 (1.4% of their mean size), by 0.009 eV or less in HSE06-D3(BJ) and RPBE (under 1%), and by 0.031 eV in rev-vdW-DF2 (3%). In the 38 quickest of 64 cases that were repeated whole, r²SCAN+rVV10's values differed by a median 0.013 eV (1%). But three of those searches ended with another path or site, and had values up to fourfold, or 1.5 eV, apart.", "In 97 random steps of this kind, searched with one potential, a second search with twice the tries found a path more than 0.1 eV lower, or one with no barrier, in 16, where barriers averaged 0.9 eV. Three slower ones hadn't ended, and neither search can find a mechanism that wasn't among its routes.", "In our DFT code, a finer k-mesh moved barriers and reaction energies by under 0.01 eV on average (under 1%), and by 0.17 eV at most.", "Energies are electronic ones, extrapolated to no smearing, with no zero-point, thermal or entropy terms and no spin–orbit coupling. They hold for this slab and coverage, and the slab's size wasn't varied for this case."], "reacting_bonds": {"site_and_mechanism": "at an NH₂ bonded to one Ga, with that group's own hydrogen", "bonds_to_form": ["H164–C171", "Al166–N162"], "bonds_to_break": ["N162–H164", "Al166–C171"]}, "outcome": "One saddle was found on the path.", "values": [{"quantity": "barrier", "definition": "The energy of the saddle less that of the path's start.", "eV": {"r²SCAN+rVV10": 1.49, "HSE06-D3(BJ)": 1.57, "rev-vdW-DF2": 1.44, "RPBE": 1.41}, "agreement": "The slab's 3 methods with dispersion span 0.13 eV, or 9% of r²SCAN+rVV10's value.", "zero_point_term_to_add_eV": {"r²SCAN+rVV10": -0.14}}, {"quantity": "saddle's energy from the gas", "definition": "The energy of the saddle less that of the reactants apart. It's negative where the saddle lies below the gas's level.", "eV": {"r²SCAN+rVV10": -0.37, "HSE06-D3(BJ)": -0.32, "rev-vdW-DF2": -0.24, "RPBE": 0.52}, "agreement": "The slab's 3 methods with dispersion agree on the sign, and span 0.13 eV, or 35% of r²SCAN+rVV10's value. RPBE, without dispersion, has the opposite sign to r²SCAN+rVV10.", "zero_point_term_to_add_eV": {"r²SCAN+rVV10": -0.03}}, {"quantity": "reverse barrier", "definition": "The energy of the saddle less that of the path's end.", "eV": {"r²SCAN+rVV10": 1.06, "HSE06-D3(BJ)": 1.11, "rev-vdW-DF2": 1.11, "RPBE": 1.33}, "agreement": "The slab's 3 methods with dispersion span 0.05 eV, or 5% of r²SCAN+rVV10's value.", "zero_point_term_to_add_eV": {"r²SCAN+rVV10": -0.07}}, {"quantity": "adsorption energy", "definition": "The energy of the path's start less that of the reactants apart. It's negative where the gas binds, before it reacts. Only places near the reacting sites were searched.", "eV": {"r²SCAN+rVV10": -1.86, "HSE06-D3(BJ)": -1.89, "rev-vdW-DF2": -1.67, "RPBE": -0.88}, "agreement": "The slab's 3 methods with dispersion agree on the sign, and span 0.22 eV, or 12% of r²SCAN+rVV10's value. RPBE, without dispersion, has the same sign as r²SCAN+rVV10.", "zero_point_term_to_add_eV": {"r²SCAN+rVV10": 0.11}}, {"quantity": "reaction energy", "definition": "The energy of the products apart less that of the reactants apart. It's negative where the step releases energy. The surface after was relaxed from this path's end, and may not be in its lowest form.", "eV": {"r²SCAN+rVV10": -1.3, "HSE06-D3(BJ)": -1.3, "rev-vdW-DF2": -1.24, "RPBE": -0.88}, "agreement": "The slab's 3 methods with dispersion agree on the sign, and span 0.06 eV, or 5% of r²SCAN+rVV10's value. RPBE, without dispersion, has the same sign as r²SCAN+rVV10.", "zero_point_term_to_add_eV": {"r²SCAN+rVV10": 0.03}}, {"quantity": "reaction energy to the lowest product found", "definition": "The same equation's energy, to the lowest product of a separate search over sites and conformers, which a learned potential proposed and DFT relaxed. No path to that product was calculated. This case's series take this value. Its route or site, before it relaxed: at an NH₂ on Ga, with the protons on and beside the graft free to move. In it N151 is bonded to H159, Si93 and Ga157; H154 is bonded to N158; N158 is bonded to H161, H154, Al166 and Ga157; H160 is bonded to N162; N162 is bonded to H165, H160, Al166 and Ga157; Al166 is bonded to N158, N162, C175 and C167.", "eV": {"r²SCAN+rVV10": -2.77, "HSE06-D3(BJ)": -2.76, "rev-vdW-DF2": -2.6, "RPBE": -2.3}, "agreement": "The slab's 3 methods with dispersion agree on the sign, and span 0.17 eV, or 6% of r²SCAN+rVV10's value. RPBE, without dispersion, has the same sign as r²SCAN+rVV10."}, {"quantity": "reaction energy before anything leaves", "definition": "The energy of the path's end less that of the reactants apart.", "eV": {"r²SCAN+rVV10": -1.43, "HSE06-D3(BJ)": -1.43, "rev-vdW-DF2": -1.34, "RPBE": -0.81}, "agreement": "The slab's 3 methods with dispersion agree on the sign, and span 0.09 eV, or 6% of r²SCAN+rVV10's value. RPBE, without dispersion, has the same sign as r²SCAN+rVV10.", "zero_point_term_to_add_eV": {"r²SCAN+rVV10": 0.05}}, {"quantity": "desorption energy of what leaves", "definition": "The energy of the products apart less that of the path's end. It includes the surface's relaxation afterwards, and no barrier to it was searched for.", "eV": {"r²SCAN+rVV10": 0.13, "HSE06-D3(BJ)": 0.13, "rev-vdW-DF2": 0.1, "RPBE": -0.07}, "agreement": "The slab's 3 methods with dispersion agree on the sign, and span 0.03 eV, or 23% of r²SCAN+rVV10's value. RPBE, without dispersion, has the opposite sign to r²SCAN+rVV10.", "zero_point_term_to_add_eV": {"r²SCAN+rVV10": -0.02}}], "rate_constants": {"about": "log₁₀ of rates in s⁻¹ over one saddle at one site, by harmonic transition-state theory. Each takes its method's energies, and r²SCAN+rVV10's quantum vibrations of the atoms that the zero-point terms cover, with those under 50 cm⁻¹ raised to that. The spread is that of the methods with dispersion. It isn't the whole error, since tunnelling, other paths, anharmonic motion and the other atoms' entropy are left out. None is given where a barrier is too low for the theory, or from a molecule that the method binds by under 3kT. They haven't been checked against measurements, and aren't rates of growth or etching.", "tables": [{"of": "From the gas over the saddle. It's for a free site and an ideal gas at 1 Torr, and holds while adsorbed molecules mostly desorb again. None is given where they would mostly fill the site.", "rates": [{"celsius": 400, "log10_per_second": {"r²SCAN+rVV10": 3.0, "HSE06-D3(BJ)": 2.6, "rev-vdW-DF2": 1.9, "RPBE": -3.8}, "spread_in_decades": 1.1}]}, {"of": "From the path's start over the saddle. The molecule can desorb instead, so this doesn't rank gases by how readily they react.", "rates": [{"celsius": 100, "log10_per_second": {"r²SCAN+rVV10": -5.0, "HSE06-D3(BJ)": -6.0, "rev-vdW-DF2": -4.3, "RPBE": -3.9}, "spread_in_decades": 1.7}, {"celsius": 200, "log10_per_second": {"r²SCAN+rVV10": -1.0, "HSE06-D3(BJ)": -1.9, "rev-vdW-DF2": -0.5, "RPBE": -0.1}, "spread_in_decades": 1.4}, {"celsius": 300, "log10_per_second": {"r²SCAN+rVV10": 1.6, "HSE06-D3(BJ)": 0.9, "rev-vdW-DF2": 2.0, "RPBE": 2.3}, "spread_in_decades": 1.1}, {"celsius": 400, "log10_per_second": {"r²SCAN+rVV10": 3.4, "HSE06-D3(BJ)": 2.8, "rev-vdW-DF2": 3.8, "RPBE": 4.0}, "spread_in_decades": 1.0}]}, {"of": "Backwards from the path's end over the saddle. The molecule can desorb instead, so this doesn't rank gases by how readily they react.", "rates": [{"celsius": 100, "log10_per_second": {"r²SCAN+rVV10": -2.8, "HSE06-D3(BJ)": -3.5, "rev-vdW-DF2": null, "RPBE": null}}]}]}, "notes": ["In the search for the lowest product the protons around the graft could move. So its bridging N usually keeps both its H atoms, with a neighbouring group having lost one instead, and the graft can gain a further bond to the surface. The equation shows neither.", "HSE06-D3(BJ)'s exact exchange is on VASP's coarser grid (PRECFOCK = Fast). "], "states": {"about": "All of these are r²SCAN+rVV10's, unless a key names another method. An atom's number is its place in the cell, and a bonded neighbour is any atom within about 1.3 times the sum of the covalent radii, which at a saddle can be a mere contact. Energies count from the surface before the step, with any arriving gas far away. An imaginary wavenumber is from DFT's curvature along a direction that the optimiser's model gave, so its size is roughly a lower limit. Stiff vibrations are the harmonic ones above 1300 cm⁻¹, of the atoms around the reacting bonds alone. A slab's gap and edges are those of the whole thin slab at its k-points, surface states and underside included, so they aren't the material's own. Where a molecule has no bound empty level, its LUMO is a state of its box. The dipole is the whole cell's, and is positive where its positive end is on top. Bader's charges are from VASP's smooth valence density, in basins that critic2 found, and in tests lay up to 0.23 e from those of our DFT code (about 6% of Si's, and 10% of H's). ", "in_order": [{"state": "the surface before the step", "is": "a minimum", "lengths_Å": {"N162–H164": 1.02}, "stiff_vibrations_per_cm": [1568, 3438, 3522], "bonded_neighbours_Å": {"N162": "H165 1.02, H164 1.02, Ga157 1.91", "H164": "N162 1.02"}, "bader_charges_e": {"N162": -1.36, "H164": 0.37}, "gap_eV": {"r²SCAN+rVV10": 3.74, "HSE06-D3(BJ)": 4.24}, "band_edges_from_the_vacuum_eV": {"r²SCAN+rVV10": {"highest_filled": -4.49, "lowest_empty": -0.75}, "HSE06-D3(BJ)": {"highest_filled": -5.1, "lowest_empty": -0.86}}, "dipole_e_Å": 0.55}, {"state": "the arriving gas", "is": "a molecule of AlC₃H₉", "lengths_Å": {"Al166–C171": 1.95}, "bonded_neighbours_Å": {"Al166": "C171 1.95, C167 1.95, C175 1.95", "C171": "H172 1.09, H173 1.10, H174 1.10, Al166 1.95"}, "bader_charges_e": {"Al166": 2.25, "C171": -0.66}, "homo_lumo_gap_eV": {"r²SCAN+rVV10": 5.73, "HSE06-D3(BJ)": 6.39}}, {"state": "the path's start", "is": "a minimum", "energy_eV": -1.86, "lengths_Å": {"H164–C171": 2.8, "Al166–N162": 2.0, "N162–H164": 1.02, "Al166–C171": 1.98}, "bonded_neighbours_Å": {"N162": "H164 1.02, H165 1.03, Ga157 1.96, Al166 2.00", "H164": "N162 1.02", "Al166": "C171 1.98, C167 2.00, C175 2.01, N162 2.00", "C171": "H173 1.10, H174 1.10, H172 1.10, Al166 1.98"}, "bader_charges_e": {"N162": -1.56, "H164": 0.42, "Al166": 2.31, "C171": -0.62, "sum over the atoms from the gas": -0.02}, "gap_eV": {"r²SCAN+rVV10": 4.13, "HSE06-D3(BJ)": 4.69}, "dipole_e_Å": -0.27}, {"state": "the saddle", "is": "a saddle", "energy_eV": -0.37, "lengths_Å": {"H164–C171": 1.4, "Al166–N162": 1.88, "N162–H164": 1.39, "Al166–C171": 2.19}, "angles_deg": {"N162–H164–C171": 158, "Al166–C171–H164": 54, "H164–N162–Al166": 63, "C171–Al166–N162": 85}, "imaginary_wavenumber_per_cm": 1350, "bonded_neighbours_Å": {"N162": "H165 1.02, Al166 1.88, Ga157 1.91", "H164": "C171 1.40, Al166 1.77", "Al166": "H164 1.77, N162 1.88, C167 1.96, C175 1.97, C171 2.19", "C171": "H174 1.09, H172 1.09, H173 1.10, H164 1.40, Al166 2.19"}, "bader_charges_e": {"N162": -1.63, "H164": 0.31, "Al166": 2.32, "C171": -0.48}, "gap_eV": {"r²SCAN+rVV10": 3.84, "HSE06-D3(BJ)": 4.34}, "dipole_e_Å": 0.38}, {"state": "the path's end", "is": "a minimum", "energy_eV": -1.43, "lengths_Å": {"H164–C171": 1.09, "Al166–N162": 1.77, "N162–H164": 3.23, "Al166–C171": 3.28}, "bonded_neighbours_Å": {"N162": "H165 1.02, Al166 1.77, Ga157 1.90", "H164": "C171 1.09", "Al166": "N162 1.77, C167 1.95, C175 1.97", "C171": "H172 1.09, H174 1.09, H173 1.09, H164 1.09"}, "bader_charges_e": {"N162": -1.75, "H164": 0.0, "Al166": 2.27, "C171": 0.03}, "gap_eV": {"r²SCAN+rVV10": 3.68, "HSE06-D3(BJ)": 4.22}, "dipole_e_Å": 0.49}, {"state": "the surface after the step", "is": "a minimum", "lengths_Å": {"Al166–N162": 1.77}, "bonded_neighbours_Å": {"N162": "H165 1.02, Al166 1.77, Ga157 1.90", "Al166": "N162 1.77, C167 1.95, C175 1.97"}, "bader_charges_e": {"N162": -1.76, "Al166": 2.27}, "gap_eV": {"r²SCAN+rVV10": 3.68, "HSE06-D3(BJ)": 4.25}, "band_edges_from_the_vacuum_eV": {"r²SCAN+rVV10": {"highest_filled": -4.62, "lowest_empty": -0.94}, "HSE06-D3(BJ)": {"highest_filled": -5.21, "lowest_empty": -0.96}}, "dipole_e_Å": 0.44}, {"state": "the leaving gas", "is": "a molecule of CH₄", "lengths_Å": {"H164–C171": 1.09}, "bonded_neighbours_Å": {"H164": "C171 1.09", "C171": "H173 1.09, H164 1.09, H172 1.09, H174 1.09"}, "bader_charges_e": {"H164": 0.0, "C171": 0.1}, "homo_lumo_gap_eV": {"r²SCAN+rVV10": 9.68, "HSE06-D3(BJ)": 10.15}}]}, "structures": {"about": "Positions in Å of the reacting groups and the atoms that hold them, with the vacuum along +z. The slab is periodic in its plane, so two bonded atoms may be printed a cell apart. The minima and saddles are r²SCAN+rVV10's.", "the path's start": "Ga157 4.02 9.11 14.64; N162 4.11 10.27 16.21; H164 4.80 9.85 16.83; H165 4.54 11.13 15.85; Al166 2.66 10.88 17.44; C167 2.60 12.87 17.24; H168 2.20 13.29 16.31; H169 3.59 13.32 17.39; H170 1.96 13.27 18.04; C171 3.34 10.26 19.19; H172 3.43 9.17 19.24; H173 2.68 10.55 20.02; H174 4.33 10.67 19.43; C175 0.87 10.04 17.06; H176 0.27 10.35 17.93; H177 0.28 10.37 16.19; H178 0.85 8.94 17.09", "the saddle": "Ga157 4.01 9.14 14.68; N162 4.01 10.26 16.24; H164 3.96 9.83 17.57; H165 4.83 10.86 16.25; Al166 2.62 10.95 17.30; C167 2.69 12.88 17.67; H168 2.36 13.48 16.81; H169 3.71 13.23 17.90; H170 2.05 13.16 18.51; C171 3.57 9.82 18.92; H172 3.40 8.75 19.06; H173 2.79 10.33 19.50; H174 4.52 10.10 19.38; C175 0.84 10.12 17.15; H176 0.26 10.41 18.04; H177 0.23 10.44 16.30; H178 0.84 9.02 17.16", "the path's end": "Ga157 4.00 9.16 14.70; N162 3.98 10.28 16.24; H164 2.96 7.76 18.00; H165 4.93 10.50 16.53; Al166 2.78 10.61 17.51; C167 3.32 11.57 19.12; H168 3.20 12.65 18.98; H169 4.37 11.40 19.38; H170 2.72 11.31 20.00; C171 3.14 7.75 19.08; H172 2.91 6.76 19.46; H173 2.48 8.48 19.57; H174 4.18 8.00 19.28; C175 0.88 10.16 17.24; H176 0.29 10.53 18.09; H177 0.42 10.60 16.34; H178 0.71 9.08 17.20"}, "run_times": ["search for the lowest product with the learned potential PET-MAD and D3(BJ), 4 runs (170 to 178 atoms): 854 to 1,481 s each on 16 vCPUs (AMD EPYC).", "first guesses at the step's saddles with the learned potential PET-MAD and D3(BJ), 4 runs (170 to 178 atoms): 449 to 1,197 s each on 16 vCPUs (AMD EPYC, Intel Xeon).", "relaxations with a learned potential, and not DFT, 5 runs (165 to 178 atoms): 46 to 65 s each on one shared H100.", "checks of the proposed structures with the learned potential PET-MAD and D3(BJ), 5 runs (170 to 178 atoms): 49 to 879 s each on 8 vCPUs (AMD EPYC, Intel Xeon).", "r²SCAN+rVV10 relaxation in VASP, with the learned potential PET-MAD choosing the steps, 27 runs (159 to 178 atoms): 387 to 1,292 s each on 32 vCPUs (AMD EPYC, Intel Xeon).", "r²SCAN+rVV10 single point in VASP, after a rough start in RPBE, 30 runs (159 to 178 atoms): 274 to 671 s each on 32 vCPUs (AMD EPYC, Intel Xeon).", "r²SCAN+rVV10 relaxation of a molecule in VASP, with the learned potential PET-MAD choosing the steps, 5 runs (4 to 13 atoms): 86 to 1,055 s each on 8 vCPUs (AMD EPYC, Intel Xeon).", "r²SCAN+rVV10 single point of a molecule in VASP, after a rough start in RPBE, 5 runs (4 to 13 atoms): 84 to 241 s each on 8 vCPUs (AMD EPYC, Intel Xeon).", "search for the step's paths with the learned potential PET-MAD and D3(BJ) (178 atoms): 6,470 s on 16 vCPUs (AMD EPYC).", "searches for saddles and their ends with a learned potential, and not DFT, 3 runs (178 atoms): 40 to 174 s each on one shared H100.", "turning groups about their bonds, with no energies: 5 s on 4 vCPUs (AMD EPYC).", "r²SCAN+rVV10 search for saddles and their ends in VASP, with the learned potential PET-MAD choosing the steps (178 atoms): 10,978 s on 32 vCPUs (AMD EPYC).", "rev-vdW-DF2 single point in VASP, after a rough start in RPBE, 6 runs (165 to 178 atoms): 258 to 492 s each on 16 vCPUs (AMD EPYC, Intel Xeon).", "RPBE single point in VASP, after a rough start in RPBE, 6 runs (165 to 178 atoms): 283 to 408 s each on 16 vCPUs (AMD EPYC, Intel Xeon).", "HSE06-D3(BJ) single point in VASP, after a rough start in RPBE, 6 runs (165 to 178 atoms): 369 to 1,015 s each on 32 vCPUs (AMD EPYC, Intel Xeon).", "rev-vdW-DF2 single point of a molecule in VASP, after a rough start in RPBE, 2 runs (5 to 13 atoms): 37 to 67 s each on 8 vCPUs (AMD EPYC, Intel Xeon).", "RPBE single point of a molecule in VASP, after a rough start in RPBE, 2 runs (5 to 13 atoms): 25 to 40 s each on 8 vCPUs (AMD EPYC).", "HSE06-D3(BJ) single point of a molecule in VASP, after a rough start in RPBE, 2 runs (5 to 13 atoms): 20 to 89 s each on 8 vCPUs (AMD EPYC, Intel Xeon).", "r²SCAN+rVV10 force constants by finite differences in VASP, 5 runs (165 to 178 atoms): 4,976 to 15,227 s each on 32 vCPUs (AMD EPYC, Intel Xeon).", "r²SCAN+rVV10 force constants by finite differences in VASP, 2 runs (5 to 13 atoms): 836 to 3,906 s each on 8 vCPUs (AMD EPYC)."]}